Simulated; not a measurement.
{"formula": "Mn2FeAl3", "space_group": "P4/mmm", "property": "magnetic ground state among collinear orders", "method": {"name": "r²SCAN", "program": "dft", "known_error": "On metals of V to Ni other than oxides and halides in our tests, it told rightly whether a magnet has a net moment or is an antiferromagnet in 82 of 96, made strong magnets' net moments 14% too large on average, and gave moments to 13 of 22 that have no magnetic order. Its competing phases and elements may have used one too. Put on one zero, their energies agreed within 0.13 meV per atom in nine of ten, but about one magnetic run in fifty ended in another state."}, "notes": ["The moments are spins alone, and a site's is that within a sphere whose radius is about 0.4 of its atom's shortest bond.", "A label such as Al1 counts that element's sites, in the structure's order.", "Moments that are too large can reverse the polarisation's sign, as they do in iron.", "r²SCAN puts the magnetic metals Cr, Fe and Co too low in energy beside many of their compounds, so one that has been made can seem unstable, most of all where that element is among its competing phases.", "In our tests r²SCAN made most magnetic metals' net moments too large, a few by over half. A weak moment can be several times too large, and even a large one may not be real."], "caution": "Some of these results are doubtful; see the notes after them.", "structure": {"cell": {"a": 2.717, "c": 10.779}, "sites": [["Mn", "2g", 0, 0, 0.3319], ["Fe", "1a", 0, 0, 0], ["Al", "1d", 0.5, 0.5, 0.5], ["Al", "2h", 0.5, 0.5, 0.1657]], "relaxed_in": "r²SCAN", "starting_structure": "a calculated one from the Alexandria database"}, "values": {"magnetic_order": "ferrimagnetic", "kind_of_order_is_decided_in_this_method": true, "net_moment_μB_per_formula_unit": 2.98, "magnetisation_T": 0.44, "site_moments_μB": {"Mn": 2.83, "Fe": -2.61, "Al1": -0.13}, "spin_polarisation_at_fermi_level_percent": -8, "list_of_orders": [{"order": "the ground state's order (spins opposed in none of the Mn–Mn pairs at 2.72 Å, all of the Fe–Mn pairs at 3.58 Å and none of the Mn–Mn pairs at 3.62 Å)", "energy_meV_per_magnetic_atom": -44}, {"order": "spins opposed in none of the Mn–Mn pairs at 2.72 Å, all of the Fe–Mn pairs at 3.58 Å and all of the Mn–Mn pairs at 3.62 Å", "energy_meV_per_magnetic_atom": -34}, {"order": "parallel spins", "energy_meV_per_magnetic_atom": 0}, {"order": "spins opposed in all of the Mn–Mn pairs at 2.72 Å, none of the Fe–Mn pairs at 3.58 Å and all of the Mn–Mn pairs at 3.62 Å", "energy_meV_per_magnetic_atom": 168}]}, "ground_state": {"method": "r²SCAN", "program": "dft", "energy_above_hull_meV_per_atom": 17}, "notes_on_the_results": {"notes": ["By their coarse meshes of k-points, the list's energies can be several meV off.", "The polarisation is averaged over about 0.1 eV, and is negative since it favours the minority spin.", "Spins are parallel out to 2.72 Å, and opposed in all of the Fe–Mn pairs at 3.58 Å and in none of the Mn–Mn pairs at 3.62 Å.", "This is the lowest state found from 29 collinear starts. The list's distances and energies, per Mn or Fe atom, are from rougher runs with fewer k-points, on one structure close to the final one. With the two compared states relaxed and with the full k-points, this state lies 40 meV per Mn or Fe atom below parallel spins. The list leaves out further states, from +5.8 up."]}}